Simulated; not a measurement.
{"formula": "CsNaPo", "space_group": "P4/nmm", "property": "relaxed structure and formation energy", "method": {"name": "r²SCAN+rVV10", "program": "our DFT code", "known_error": "On compounds with a large volume per atom in our tests, it missed measured formation enthalpies by 0.06 eV per atom and volumes by 1.7% on average."}, "notes": ["A learned potential took the relaxation's first steps, and DFT finished it. No distortion of lower symmetry was looked for, except any that an order of spins or orbitals brings, so the crystal may be unstable against one.", "The values with spin–orbit coupling rest on a further run, with no atom moved. All the others leave it out. In our tests on six compounds, our DFT code and VASP differed by 0.01 eV per atom on average in the coupling's effect on the formation energy.", "The hull is built from a list of measured and predicted phases of these elements, in the same method. Most of those were relaxed by a learned potential and then loosely by DFT, which in a few left the potential's cell as it was.", "Without spin–orbit coupling, which lowers free atoms of Tl, Pb, Bi and Po, the cohesive energy is too high.", "The density takes Po's mass number as 209.", "The formation energy is relative to bcc Cs, bcc Na and simple cubic Po.", "Nearly all the compounds of Po from which the hull is built are copies of like elements' compounds, so a missing competing phase is likelier than usual.", "Polonium has no stable isotope, so this crystal is radioactive.", "Without spin–orbit coupling, the gap in r²SCAN+rVV10 of a compound of Pb, Bi or Po can be far wider than the real one, as it is in PbTe and Bi₂Te₃.", "With spin–orbit coupling a gap in r²SCAN+rVV10 is usually too narrow, so it needn't be nearer the real one than the gap without."], "structure": {"origin_choice": 2, "cell": {"a": 5.393, "c": 8.683}, "sites": [["Cs", "2c", 0.25, 0.25, 0.3429], ["Na", "2a", 0.75, 0.25, 0], ["Po", "2c", 0.25, 0.25, 0.7971]], "relaxed_in": "r²SCAN+rVV10", "before_relaxation": {"source": "a guess, made by putting other elements into another crystal's structure, with its cell estimated from like compounds, by learned potentials and a fit to DFT's volumes", "space_group": "P4/nmm", "origin_choice": 2, "cell": {"a": 5.414, "c": 8.764}, "sites": [["Cs", "2c", 0.25, 0.25, 0.3404], ["Na", "2a", 0.75, 0.25, 0], ["Po", "2c", 0.25, 0.25, 0.7984]]}}, "values": {"formation_energy_eV_per_atom": -1.1, "energy_above_hull_meV_per_atom": 0, "cohesive_energy_eV_per_atom": 2.55, "band_gap_eV": 1.9, "gap_is_direct": false, "least_direct_gap_eV": 1.98, "density_g_per_cm3": 4.8, "volume_Å3_per_atom": 42.09, "magnetic_order": "none", "formation_energy_with_spin_orbit_eV_per_atom": -1.033, "band_gap_with_spin_orbit_eV": 1.24, "least_direct_gap_with_spin_orbit_eV": 1.35, "dimensions_of_bonding": 3, "is_polar": false, "nearest_neighbours_Å": {"Na–Po": 3.22, "Cs–Po": 3.94}, "neighbours": {"Cs": "5 Po (1 at 3.94 and 4 at 4.00 Å), 4 Na at 4.02 Å and 4 Cs at 4.69 Å", "Na": "4 Po at 3.22 Å, 4 Na at 3.81 Å and 4 Cs at 4.02 Å [distorted cuboctahedron]", "Po": "4 Na at 3.22 Å and 5 Cs (1 at 3.94 and 4 at 4.00 Å)"}, "lowest_mixture_of_other_formulas": [{"formula": "Cs2Na12Po7", "space_group": "P-6", "share_of_atoms": 0.583, "formation_energy_eV_per_atom": -0.992, "structure_is_by_analogy": true}, {"formula": "Cs2Po", "space_group": "P6_3/mmc", "share_of_atoms": 0.417, "formation_energy_eV_per_atom": -1.135, "structure_is_by_analogy": true}], "energy_above_that_mixture_meV_per_atom": -49}, "notes_on_the_results": {"notes": ["Another structure of this formula, one built by analogy with a form of KNaTe, in space group Pnma, lies 12 meV per atom above the crystal.", "The relaxed crystal is itself among the listed phases, one built by analogy with a form of CsNaTe.", "No moments survive from a start with parallel spins.", "The band gap is indirect, from Z to Γ. The least direct gap lies at Γ."]}, "run_times": {"relaxation_and_ground_state": ["The learned potential PET-MAD, first guess at the structure, which DFT may not use (6 atoms): 9 s on 4 vCPUs (AMD EPYC).", "Our DFT code, r²SCAN+rVV10 single point, 2 runs (6 atoms, 36 k-points): 15 s and 32 s (spin-polarised) on 4 vCPUs (Intel Xeon).", "Our DFT code, r²SCAN+rVV10 relaxation, 2 runs (6 atoms): 57 s (150 k-points, 3 steps) and 1.8 min (36 k-points, 11 steps) on 4 vCPUs (Intel Xeon).", "Our DFT code, r²SCAN+rVV10 single point with band energies, 2 runs (6 atoms, 36 k-points): 17 s (bands at 12 k-points) and 21 s (bands at 44 k-points) on 4 vCPUs (Intel Xeon).", "Our DFT code, r²SCAN+rVV10+SOC single point with band energies (6 atoms, 36 k-points, bands at 10 k-points): 83 s on 4 vCPUs (Intel Xeon).", "Our DFT code, r²SCAN+rVV10+SOC single point with band energies (6 atoms, 36 k-points, with a search for the band edges over many further k-points): 97 s on 16 vCPUs (Intel Xeon).", "Together these used 49 vCPU-minutes."]}}